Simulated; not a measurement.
{"formula": "YNiSn4", "space_group": "Cmmm", "property": "Bader charges", "method": {"name": "r²SCAN, with Bader's analysis of the density", "program": "our DFT code", "known_error": "In our tests on over 100 crystals, our DFT code's and VASP's mean charges of an element differed by 0.01 e in the median, and by about 0.3 e at most, in perchlorates, where our DFT code's match a calculation with all the electrons."}, "notes": ["Sites are numbered by element in the order of the structure's list, and are given only where an element's atoms differ by 0.05 e or more.", "A Bader charge is not an oxidation state: in a salt it's usually smaller, and in an alloy it also counts how the atoms share the space.", "Our own script averages the atoms' charges, and gives any maximum of the density on a bond between two like atoms of a non-metal or metalloid to those atoms.", "Electrons between the atoms, as in an electride, count as an atom's unless the density has a maximum there.", "The values leave out spin–orbit coupling.", "The remaining notes are on the crystal's structure and ground state.", "r²SCAN puts grey tin, the reference for Sn, about 0.1 eV per atom too far below white tin, the metal (against the real difference in Mehl et al., arXiv:2010.07168). So a metal's formation energy can be about 0.1 eV too high for each Sn atom, as our fit to measured intermetallics also finds, with a wide scatter. That changes its energy above the hull only where elemental Sn is a competing phase."], "structure": {"cell": {"a": 4.373, "b": 28.833, "c": 4.426}, "sites": [["Y", "4i", 0, 0.3093, 0], ["Ni", "4j", 0, 0.0511, 0.5], ["Sn", "2a", 0, 0, 0], ["Sn", "2c", 0.5, 0, 0.5], ["Sn", "4i", 0, 0.1067, 0], ["Sn", "4j", 0, 0.2157, 0.5], ["Sn", "4j", 0, 0.3928, 0.5]], "relaxed_in": "r²SCAN", "starting_structure": "a calculated one from the Alexandria database"}, "values": {"mean_charges_e": {"Y": 1.56, "Ni": -0.42, "Sn": -0.28}, "charges_of_unlike_sites_e": {"Sn1": 0.13, "Sn2": 0.15, "Sn3": -0.13, "Sn4": -1.0, "Sn5": -0.14}, "mean_basin_volumes_Å3": {"Y": 17.3, "Ni": 14.4, "Sn": 27.0}}, "ground_state": {"method": "r²SCAN", "program": "our DFT code", "energy_above_hull_meV_per_atom": 55, "magnetic_order": "none"}, "run_times": {"this_property": ["Our DFT code, r²SCAN single point with Bader charges (12 atoms, 495 k-points): 16 s on 16 vCPUs (AMD EPYC)."]}}